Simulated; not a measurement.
{"formula": "TlSe", "space_group": "I4/mcm", "property": "relaxed structure and ground state", "method": {"name": "LDA", "program": "dft", "in_general": "The crystal is relaxed with density functional theory in a plane-wave PAW code, using LDA, the local density approximation, with spin. DFT starts from a learned potential's guess (PET-MAD or PET-OMat) where that lies near the starting structure, and from the starting structure too where the guess goes far. A few collinear magnetic orders are tried wherever a moment survives, and the relaxation keeps the starting symmetry unless such an order lowers it. All this is at 0 K, for perfectly ordered crystals, without zero-point energy, spin–orbit coupling, a Hubbard U or long-range dispersion forces.", "caveats": ["Its PAW files were made for PBE, and in tests two programs' LDA formation energies typically differed by 0.01 eV per atom, and by 0.02 in oxides."]}, "values": {"volume_Å3_per_atom": 26.22, "density_g_per_cm3": 8.97, "formation_energy_eV_per_atom": -0.231, "band_gap_eV": 0.0, "magnetic_order": "none"}, "structure": {"cell": {"a": 7.809, "c": 6.88}, "sites": [["Tl", "4a", 0, 0, 0.25], ["Tl", "4b", 0, 0.5, 0.25], ["Se", "8h", 0.1859, 0.6859, 0]], "relaxed_in": "LDA", "starting_structure": "a measured one from the Crystallography Open Database", "before_relaxation": {"space_group": "I4/mcm", "cell": {"a": 8.02, "c": 6.971}, "sites": [["Tl", "4a", 0, 0, 0.25], ["Tl", "4b", 0, 0.5, 0.25], ["Se", "8h", 0.1784, 0.6784, 0]]}}, "measured": ["Measured at an unlisted temperature: a = 8.020 Å and c = 6.971 Å (Bradtmöller et al., Zeitschrift für anorganische und allgemeine Chemie 620, 1073, 1994; COD 1523293). The relaxed volume is 6.4% smaller. In the measured cell, the relaxed fractional coordinates put every atom within 0.09 Å of its measured place."], "notes_on_the_results": {"notes": ["Relaxed TlSe: space group I4/mcm, 8 atoms in the primitive cell, 26.22 Å³ per atom, 8.97 g/cm³", "Neighbours: Tl1 has 8 Se at 3.33 Å and 2 Tl at 3.44 Å. Tl2 has 4 Se at 2.68 Å [TlSe₄ tetrahedron, angles 100 to 114°]. Se has 6 Tl (2 at 2.68 and 4 at 3.33 Å, the nearest two 80° apart).", "Formation energy: −0.231 eV per atom, from hcp Tl (space group P6_3/mmc) and trigonal Se (space group P3_121).", "Magnetism: no moments survive from a start with parallel spins.", "Band gap (LDA): none, as the valence and conduction bands overlap, by at least 0.51 eV. The density of states at the Fermi level, averaged over about 0.1 eV, is 0.07 per eV per atom."]}, "run_times": {"this_calculation": ["LDA single point, 3 runs (8 atoms): from 7 s (192 k-points, light settings) to 16 s (192 k-points, spin-polarised, light settings) on 4 vCPUs, summing to 36 s.", "LDA relaxation, 2 runs (8 atoms): 23 s (192 k-points, 4 steps) and 31 s (5×5×5 k-mesh, 6 steps) on 4 vCPUs (AMD EPYC).", "LDA relaxation (8 atoms, 8×8×8 k-mesh, 4 steps): 21 s on 16 vCPUs (AMD EPYC).", "LDA single point with band energies, 2 runs (8 atoms, 6×6×6 k-mesh): 5 s (bands at 9 k-points) and 13 s (bands at 106 k-points) on 4 vCPUs (AMD EPYC).", "LDA single point with band energies (8 atoms, 6×6×6 k-mesh, bands at 351 k-points): 13 s on 16 vCPUs (AMD EPYC).", "Together these used 16 vCPU-minutes."]}}